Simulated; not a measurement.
{"formula": "PdAg2Zn4", "space_group": "P2/m", "property": "optical response and colour of a metal", "method": {"name": "r²SCAN", "program": "dft", "known_error": "In our tests on 21 metals, its reflectance near 633 nm missed the measured one by 4 percentage points in the median, but by 19 to 28 in copper, TiN and AuAl₂, and in an earlier test by 38 in VN."}, "notes": ["The spectrum is that of independent particles, without local fields or spin–orbit coupling. The free electrons' damping isn't calculated, but taken as 0.1 eV. The transitions between bands are smeared by 0.1 eV, and their lifetimes, which would smooth peaks and dips, are left out.", "A reflectance is a flat surface's at normal incidence, and the colour is that of its mirror reflection in daylight. They and ε are means over polarisations. The film is free-standing and has that mean ε, and the sunlight is AM1.5G. The sphere is far smaller than the wavelength, and a value for a range is a mean over photon energy.", "r²SCAN puts the filled d bands of Ag too high, so any transitions from them begin too low, in a true metal by some tenths of an eV.", "The lowest plasmon is taken as the first energy at which ε₁ rises through zero with an ε₂ under 2, or under 5 if that zero is sharp. The strongest peak of energy loss can lie far higher. Over 8 eV ε₁ often grazes zero, so the plasmon can be many eV wide, and another zero could have counted. Its energy hasn't been tested against measurement."], "structure": {"cell": {"a": 6.419, "b": 2.836, "c": 6.517, "beta": 115.21}, "sites": [["Pd", "1a", 0, 0, 0], ["Ag", "2n", 0.1904, 0.5, 0.4294], ["Zn", "2m", 0.4509, 0, 0.2577], ["Zn", "2n", 0.263, 0.5, 0.8693]], "relaxed_in": "r²SCAN", "starting_structure": "a calculated one from the Alexandria database"}, "values": {"unscreened_plasma_energy_of_free_electrons_eV": 7.36, "least_unscreened_plasma_energy_over_polarisations_eV": 6.91, "polarisation_of_plasmon_and_onset": "in the direction in which the crystal conducts best", "lowest_plasmon_eV": 10.13, "interband_onset_eV": null, "reflectance_percent": {"450 nm": 65, "550 nm": 71, "633 nm": 78, "650 nm": 79}, "permittivity_at_633_nm": {"ε1": -17, "ε2": 12}, "interband_ε2": {"0.5 eV": 102, "0.75 eV": 65, "1 eV": 37, "1.25 eV": 23, "1.5 eV": 16, "2 eV": 11, "3 eV": 8.2, "5 eV": 4.2}, "plasmonic_quality_−ε1/ε2_at_633_nm": 1.5, "colour_CIELAB": {"L*": 88, "a*": 3, "b*": 6, "C*": 7}, "sunlight_absorbed_by_an_opaque_piece_percent": 21, "daylight_through_a_10_nm_film_percent": 31, "width_of_hyperbolic_range_eV": 0.0, "absorption_of_a_small_sphere_in_water_um2_per_um3": {"400 to 700 nm": 18, "700 to 1350 nm": 2.0}, "mean_interband_ε2_from_800_to_2500_nm": 44}, "ground_state": {"method": "r²SCAN", "program": "dft", "energy_above_hull_meV_per_atom": 99, "magnetic_order": "none"}, "notes_on_the_results": {"notes": ["The free electrons' plasma energy is 7.36 eV (8.1 at 31° from a, 7.0 at 56° from c and 6.9 along b). The plasmon is given for light polarised in the direction in which the crystal conducts best. With the transitions between bands, the lowest plasmon lies at 10.13 eV, where that polarisation's ε₁ rises through zero and ε₂, with the free electrons' part, is 1.8.", "For light polarised in the direction in which the crystal conducts best, the ε₂ of the transitions between bands is already over 1 at 0.3 eV, the lowest energy that is looked at, so no onset is given. A clear window, in which it stays under 1 just above the plasmon, is looked for only where the plasmon lies under 5 eV.", "At 633 nm, by axis, ε is −21 + 8.9i at 8° from a, −16 + 15i along b and −14 + 11i nearly perpendicular to the ab plane. Depending on the polarisation, the reflectance runs from 74 to 85%, a contrast of 11 points.", "The absorption of a small sphere of it in water has no strong, clear peak between 0.5 and 5 eV, but rises to 121 μm² per μm³ by 5 eV. The sphere's plasmon needs ε₁ near −3.5 and a small ε₂."]}, "run_times": {"this_property": ["r²SCAN single point with independent-particle optics (7 atoms, 576 k-points, 288-point k-mesh for the optics, 93 bands, k·p interpolation between the k-points): 2.5 min on 4 vCPUs (Intel Xeon)."]}}